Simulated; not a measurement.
{"formula": "KCu2F5", "space_group": "Imma", "property": "relaxed structure and formation energy", "method": {"name": "r²SCAN+U (U = 3 eV on Cu)", "program": "dft", "known_error": "On oxides, oxysalts and halides of mono- and divalent Cu in our tests, each left out of the fit of its elements' energies, it missed measured formation enthalpies by 0.02 eV per atom on average. Its competing phases and elements may have used any of our builds. Put on one zero, their energies agreed within 0.13 meV per atom in nine of ten, but about one magnetic run in fifty ended in another state."}, "notes": ["A learned potential took the relaxation's first steps, and DFT finished it. No distortion of lower symmetry was looked for, except any that an order of spins or orbitals brings, so the crystal may be unstable against one.", "The hull is built from a list of measured and predicted phases of these elements, in the same method. Most of those were relaxed by a learned potential and then loosely by DFT, which in a few left the potential's cell as it was.", "The energies of the metals with a U, and of O₂, F₂ and Cl₂, each have a shift that is fitted to measured formation enthalpies.", "A label such as Cu1 counts that element's sites, in the structure's order.", "The formation energy is relative to bcc K, Cu's fitted energy and F₂'s fitted energy.", "Our list of phases has no other structure of this formula, so none was compared.", "In our tests on five chlorides and bromides, the gap in r²SCAN with a U was up to 1.5 eV too narrow. We have tested no fluoride, whose gap may be several eV too narrow.", "r²SCAN+U can choose the wrong magnetic order, or give one to a crystal that really has none."], "caution": "Some of these results are doubtful; see the notes after them.", "values": {"formation_energy_eV_per_atom": -2.167, "energy_above_hull_meV_per_atom": 48, "band_gap_eV": 2.49, "gap_is_direct": false, "least_direct_gap_eV": 2.51, "density_g_per_cm3": 3.83, "volume_Å3_per_atom": 14.14, "magnetic_order": "antiferromagnetic", "kind_of_order_is_decided_in_this_method": true, "net_moment_μB_per_formula_unit": 0.0, "dimensions_of_bonding": 3, "is_polar": false, "nearest_neighbours_Å": {"Cu–F": 1.87, "K–F": 2.71}, "neighbours": {"K": "10 F (4 at 2.71, 4 at 2.93 and 2 at 3.04 Å)", "Cu1": "6 F (2 at 1.90 and 4 at 2.07 Å) [CuF₆ octahedron, angles 83 to 97°]", "Cu2": "4 F at 1.87 Å [CuF₄ square]", "F1": "2 Cu at 1.90 Å (136° apart) and 2 K at 3.04 Å", "F2": "2 Cu at 1.87 and 2.07 Å (126° apart) and 2 K at 2.71 and 2.93 Å"}, "shortest_distances_of_other_pairs_Å": {"Cu–Cu": 3.04, "K–Cu": 3.62, "K–K": 3.92}, "lowest_mixture_of_other_formulas": [{"formula": "KCuF3", "space_group": "I4/mcm", "share_of_atoms": 0.625, "formation_energy_eV_per_atom": -2.417, "structure_is_from": "the Materials Project"}, {"formula": "CuF2", "space_group": "P2_1/c", "share_of_atoms": 0.375, "formation_energy_eV_per_atom": -1.878, "structure_is_from": "the Materials Project"}], "energy_above_that_mixture_meV_per_atom": 48}, "structure": {"cell": {"a": 6.082, "b": 7.065, "c": 10.532}, "sites": [["K", "4e", 0, 0.25, 0.581], ["Cu", "4a", 0, 0, 0], ["Cu", "4c", 0.25, 0.25, 0.25], ["F", "4e", 0, 0.25, 0.9326], ["F", "16j", 0.2549, 0.0644, 0.1235]], "relaxed_in": "r²SCAN+U (U = 3 eV on Cu)", "before_relaxation": {"source": "a calculated one, made by putting other elements into a structure from the Materials Project or the Crystallography Open Database and relaxing it with the learned potential PET-OMat", "space_group": "Imma", "cell": {"a": 6.077, "b": 7.274, "c": 10.626}, "sites": [["K", "4e", 0, 0.25, 0.5905], ["Cu", "4a", 0, 0, 0], ["Cu", "4c", 0.25, 0.25, 0.25], ["F", "4e", 0, 0.25, 0.9288], ["F", "16j", 0.2497, 0.0666, 0.1227]]}}, "notes_on_the_results": {"notes": ["Through its 6 F, Cu1 shares corners with 6 Cu (Cu–F–Cu 126 to 136°). Through its 4 F, Cu2 shares corners with 4 Cu (Cu–F–Cu 126°). That count leaves out K.", "In rougher runs, whose k-points may differ, another magnetic order lies only 1.4 meV per Cu above the one that is given, and has a gap in r²SCAN+U that is about 0.4 eV narrower.", "Occupations of the d shells' natural orbitals, out of 1 for each spin, with U = 3 eV on Cu: Cu1, majority 1.00 × 2, 0.99 × 3 and minority 1.00 × 3, 0.99, 0.19; Cu2, majority 1.00 × 2, 0.99 × 2, 0.98 and minority 1.00 × 2, 0.99, 0.97, 0.27.", "The electrons with a U may settle in several states, and this is the lowest that a search found in this cell.", "The band gap is indirect, from Γ to the zone-boundary point k = (0, 0.5, 0.5). The least direct gap lies at the zone-boundary point k = (0, 0.5, 0.5). Here k is in the reciprocal axes of the conventional cell."]}, "run_times": {"relaxation_and_ground_state": ["The learned potential PET-MAD, first guess at the structure, which DFT may not use (16 atoms): 15 s on 4 vCPUs (AMD EPYC).", "r²SCAN+U single point, 16 runs: from 5 s (16 atoms, 32 k-points, light settings) to 37 s (32 atoms, 16 k-points, spin-polarised, light settings) on 4 vCPUs (Intel Xeon), summing to 5.8 min.", "r²SCAN+U single point, 3 runs (16 atoms, 192 k-points, spin-polarised): 10 to 34 s each on 16 vCPUs, summing to 65 s.", "r²SCAN+U search for the lowest filling of the orbitals, 2 runs (16 atoms, 16 k-points, spin-polarised, light settings): 19 s to 1.8 min each on 4 vCPUs (Intel Xeon).", "r²SCAN+U relaxation (16 atoms, 48 k-points, spin-polarised, 6 steps): 10 s on 16 vCPUs (Intel Xeon).", "r²SCAN+U single point with band energies, 3 runs (16 atoms, 192 k-points, spin-polarised): from 38 s (bands at 63 k-points) to 92 s (bands at 160 k-points) on 16 vCPUs (Intel Xeon), summing to 3.2 min.", "Together these used 1.7 vCPU-hours."]}}